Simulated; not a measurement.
{"formula": "RbNbTeO6", "space_group": "Imma", "property": "refractive index and optical absorption", "method": {"name": "r²SCAN by independent particles, moved to HSE06's gap, without excitons, local fields, phonons or spin–orbit coupling", "program": "dft", "known_error": "In our tests on 54 crystals with direct gaps over 1.2 eV, it missed the refractive index measured below the gap by 3% on average, while Abbe numbers were about a quarter too high, and absorption near the edge was often only half the measured."}, "notes": ["If p, d or f levels of Te form a band edge, spin–orbit coupling mixes them, which can brighten a weak or forbidden transition, though not one that parity forbids, and can shrink the spread between polarisations.", "The onsets share the error of HSE06's gap. In our tests on 35 oxides of early transition metals to which it gave over 4 eV, HSE06's gap was always wider than the measured one, mostly an edge of absorption, by 1.0 eV on average.", "Coordinates of k are in the reciprocal axes of the conventional cell.", "The remaining notes are on the crystal's structure and ground state.", "In a wide-gap oxide of Ti, V, Nb, Ta, Mo or W, the gap in r²SCAN is typically 0 to 15% below the measured edge of absorption, by our tests."], "structure": {"cell": {"a": 7.218, "b": 7.333, "c": 10.311}, "sites": [["Rb", "4e", 0, 0.25, 0.6285], ["Nb", "4a", 0, 0, 0], ["Te", "4c", 0.25, 0.25, 0.25], ["O", "4e", 0, 0.25, 0.3207], ["O", "4e", 0, 0.25, 0.9362], ["O", "16j", 0.195, 0.0636, 0.1279]], "relaxed_in": "r²SCAN", "starting_structure": "a calculated one from the Materials Project"}, "values": {"refractive_index_at_long_wavelengths": 1.94, "electronic_permittivity": 3.77, "refractive_index_at_589_nm": 1.99, "refractive_index_at_589_nm_by_polarisation": {"along a": 1.93, "along b": 2.07, "along c": 1.98}, "birefringence_at_long_wavelengths": 0.117, "birefringence_at_589_nm": 0.137, "abbe_number": 25, "onset_of_direct_absorption_at_1_per_μm_eV": 4.54, "onset_above_band_gap_eV": 0.46, "onset_of_direct_absorption_at_10_per_μm_eV": 4.9, "direct_absorption_at_589_nm_per_μm": 0, "efficiency_of_an_ideal_solar_cell_0.5_μm_thick_by_direct_absorption_percent": 0.0}, "ground_state": {"method": "r²SCAN", "program": "dft", "energy_above_hull_meV_per_atom": 0, "magnetic_order": "none"}, "notes_on_the_results": {"notes": ["Every transition is moved up by 1.07 eV, which makes the least direct gap 4.41 eV, as in HSE06. The band gap in HSE06 is 4.08 eV, and without phonons nothing is absorbed between the two.", "The transition across r²SCAN's least direct gap, at the zone-boundary point k = (0.5, 0, 0.5), is weak: its Kane energy 2|p|²/m is 0.02 eV, as a mean over polarisations (0.00 along a, 0.07 along b and 0.00 along c). The first transition at that point whose mean Kane energy is 1 eV or more lies 0.63 eV higher.", "Some polarisation reaches 1 per μm at 4.50 eV, and at 4.67 eV all of them do, a spread of 0.17 eV. By axis, it is first reached at 4.67 eV along a, 4.50 eV along b and 4.59 eV along c.", "Up to 11 eV, the mean ε₂, smoothed by 0.1 eV, has a peak of 6.7 at 5.8 eV."]}, "run_times": {"this_property": ["HSE06 single point with band energies (18 atoms, 3×3×3 k-mesh, bands at 7 k-points): 15 s on 16 vCPUs (AMD EPYC 9R45).", "r²SCAN single point with independent-particle optics (18 atoms, 72 k-points, 36-point k-mesh for the optics, 142 bands, k·p interpolation between the k-points): 74 s on 4 vCPUs (Intel Xeon).", "r²SCAN single point with independent-particle optics (18 atoms, 72 k-points, 1 k-point for the optics, 40 empty bands): 27 s on 4 vCPUs (Intel Xeon).", "Together these used 11 vCPU-minutes."]}}